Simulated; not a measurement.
{"formula": "AgBiSeS", "space_group": "P6_3mc", "property": "quasiparticle band gap", "method": {"name": "G₀W₀ from r²SCAN with the DFT code's correction for the incomplete basis, without phonons or spin–orbit coupling, but for the values that name the coupling", "program": "The DFT code, with the basis correction from", "known_error": "In our tests on 29 compounds of Ag, G₀W₀ from r²SCAN with the basis correction and the self-energy's diagonal alone missed 16 measured band gaps by 0.2 eV on average (by 7% in the median) and by 0.4 at worst, and was too wide in 4 and too narrow in 12. It lay from 0.27 eV below to 0.70 eV above the 13 measured optical gaps, which excitons can lower, and differed from them by 9% in the median. Spin–orbit coupling was included in those tests. In our tests on nine simple compounds of Tl, Pb or Bi, with an extrapolated basis, G₀W₀ from r²SCAN was 0.3 eV too wide on average with spin–orbit coupling."}, "notes": ["For the gap with spin–orbit coupling, each band edge is moved as the coupling moves it in r²SCAN.", "Coordinates of k are in the reciprocal axes of the conventional cell."], "structure": {"cell": {"a": 4.143, "c": 13.876}, "sites": [["Ag", "2a", 0, 0, 0], ["Bi", "2b", "1/3", "2/3", 0.2227], ["Se", "2b", "1/3", "2/3", 0.5909], ["S", "2a", 0, 0, 0.3233]], "relaxed_in": "r²SCAN+rVV10", "starting_structure": "a calculated one from the Alexandria database"}, "values": {"band_gap_eV": 1.47, "gap_type": "indirect", "valence_top_at": "near k = (0.15, 0.15, 0)", "conduction_bottom_at": "Γ", "least_direct_gap_eV": 1.65, "least_direct_gap_at": "Γ", "numerical_error_eV": 0.25, "quasiparticle_weight_at_valence_top": 0.75, "quasiparticle_weight_at_conduction_bottom": 0.78, "gap_between_the_same_states_in_r²SCAN_eV": 1.05, "gap_between_the_same_states_with_bare_exchange_eV": 6.1, "band_gap_with_spin_orbit_eV": 1.01, "least_direct_gap_with_spin_orbit_eV": 1.15}, "ground_state": {"method": "r²SCAN+rVV10", "program": "dft", "energy_above_hull_meV_per_atom": 24, "band_gap_eV": 1.02, "band_gap_with_spin_orbit_eV": 0.57, "magnetic_order": "none"}, "notes_on_the_results": {"notes": ["G₀W₀ starts from r²SCAN without rVV10, whose gap on this structure is 1.05 eV.", "On 72 k-points, with the screening and the empty bands cut off at 100 eV, G₀W₀'s gap is an unconverged 1.16 eV between the final edge states. Extrapolating the mesh, from 50 and 72 points, changes that by +0.06 eV. The DFT code's own correction for the incomplete basis, taken from two further runs on that finer mesh, one without it and one with it and with the program's own choice of bands and screening cutoff, changes it by +0.26 eV. An edge lies between the mesh's points, where the correction is interpolated. The numerical error is about ±0.25 eV, mostly from the basis. The basis's share of that error isn't measured for this crystal, but is taken as 40% of the correction, and at least 0.25 eV.", "The compact d levels of Ag converge very slowly with the basis in GW, so where they form a band edge, the gap rests on the DFT code's correction for that basis, and may be off by a few tenths of an eV.", "As is usual, this G₀W₀ takes only the self-energy's diagonal, and linearises the quasiparticle equation. The weights Z are from the runs without the basis correction.", "The DFT code gives the quasiparticle levels and their correction for the basis, and our own scripts extrapolate them in k-points and interpolate them onto a denser mesh of k-points."]}, "run_times": {"this_property": ["G₀W₀@r²SCAN quasiparticle energies with their ground state (8 atoms, 50 k-points, 524 bands, 100 eV screening cutoff): 75 s on 4 vCPUs (AMD EPYC).", "G₀W₀@r²SCAN quasiparticle energies with their ground state (8 atoms, 72 k-points, 524 bands, 100 eV screening cutoff): 41 s on 16 vCPUs (AMD EPYC).", "r²SCAN+rVV10 single point with band energies, 2 runs (8 atoms, 72 k-points): 7 s (bands at 2 k-points) and 13 s (bands at 13 k-points) on 4 vCPUs (AMD EPYC).", "G₀W₀@r²SCAN quasiparticle energies without the basis correction, with their ground state (8 atoms, 72 k-points, 524 bands, 100 eV screening cutoff): 9.5 min on 4 vCPUs (Intel Xeon).", "G₀W₀@r²SCAN quasiparticle energies with the basis correction, with their ground state (8 atoms, 72 k-points, 329 bands, 100 eV screening cutoff): 6.4 min on 4 vCPUs (Intel Xeon).", "r²SCAN single point, 2 runs (8 atoms): 13 s (72 k-points) and 13 s (243 k-points) on 4 vCPUs (AMD EPYC).", "r²SCAN single point with band energies, 4 runs (8 atoms, 72 k-points): from 10 s (bands at 8 k-points) to 19 s (bands at 47 k-points) on 4 vCPUs (AMD EPYC), summing to 54 s.", "r²SCAN+SOC single point with band energies (8 atoms, 72 k-points, with a search for the band edges over many further k-points): 13 s on 16 vCPUs (AMD EPYC).", "r²SCAN single point with band energies (8 atoms, 72 k-points, bands at 3 k-points): 7 s on 4 vCPUs (AMD EPYC).", "Together these used 90 vCPU-minutes."]}}